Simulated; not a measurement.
{"formula": "Sr3Te2S", "space_group": "I4/mmm", "property": "band gap under pressure", "method": {"name": "r²SCAN+rVV10, from cells of slightly less and more volume with the shape and atoms relaxed, at 0 K", "program": "dft", "known_error": "In our tests of r²SCAN on nine mostly stiff crystals without moments, the gap's dE/d ln V was on average 1.0 eV from the measured one and its dE/dP 7 meV per GPa, though a soft crystal's error per GPa can be many times that."}, "notes": ["The slopes leave out spin–orbit coupling, which can change them.", "The remaining notes are on the crystal's structure and ground state.", "The gap in r²SCAN+rVV10 is typically 20 to 30% too narrow, by our tests.", "With spin–orbit coupling a gap in r²SCAN+rVV10 is usually too narrow, so it needn't be nearer the real one than the gap without."], "structure": {"cell": {"a": 4.589, "c": 19.305}, "sites": [["Sr", "2a", 0, 0, 0], ["Sr", "4e", 0, 0, 0.3433], ["Te", "4e", 0, 0, 0.168], ["S", "2b", 0, 0, 0.5]], "relaxed_in": "r²SCAN+rVV10", "starting_structure": "a calculated one from the Alexandria database"}, "values": {"gap_slope_with_pressure_meV_per_GPa": -74.7, "gap_slope_with_log_volume_eV": 2.99, "least_direct_gap_slope_with_log_volume_eV": 2.86, "hydrostatic_bulk_modulus_GPa": 40.0}, "ground_state": {"method": "r²SCAN+rVV10", "program": "dft", "energy_above_hull_meV_per_atom": 64, "band_gap_eV": 2.1, "band_gap_with_spin_orbit_eV": 1.84, "magnetic_order": "none"}, "notes_on_the_results": {"notes": ["With 2% less and more volume (steps of 0.02 in ln V), and the shape and atoms relaxed, the pressure changes by +0.83 and −0.77 GPa, which is a bulk modulus of 40.0 GPa. Each 1% of volume changes a by 0.34% and c by 0.33%.", "The r²SCAN+rVV10 gap changes by −62 meV when squeezed and by +58 meV when stretched, so dE/d ln V is 2.99 eV and dE/dP is −74.7 meV per GPa.", "The least direct gap changes by −59 meV when squeezed and by +55 meV when stretched, so its dE/d ln V is 2.86 eV and its dE/dP is −71.4 meV per GPa."]}, "run_times": {"this_property": ["r²SCAN+rVV10 relaxation in a fixed cell, 5 runs (6 atoms, 243 k-points): from 8 s (1 step) to 13 s (4 steps) on 16 vCPUs (Intel Xeon), summing to 51 s.", "r²SCAN+rVV10 single point with band energies, 3 runs (6 atoms, 75 k-points, bands at 27 k-points): 22 to 25 s each on 4 vCPUs (Intel Xeon), summing to 71 s.", "Together these used 18 vCPU-minutes."]}}